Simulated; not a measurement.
{"series": "surface segregation, as the dopant changes (crystal: Si; face: (001)-2×1; cover: none; strain: strained by −1.5% in its plane)", "what_changes": "the dopant", "about": "These values are gathered from the members' own records, and the series may have further members that aren't given here. A pair of members is compared in the methods that have both. The methods disagree on it if two put it in opposite orders, each by more than any stated margin, and it's otherwise too close to tell if one is within that margin. Signs are counted likewise. A percentage is null where the mean size is within the margin. Agreement between methods doesn't show that they're right.", "quantities": [{"quantity": "the segregation energy from a deep layer to the lowest site in the outermost layer of the atoms that it replaces, with any cover left in place, in eV", "methods_and_checks": ["Plane-wave PAW DFT on slabs in VASP 6.6.1, with no zero-point terms. The structures were relaxed with r²SCAN+rVV10, and any other method is a single point on those. This sort of step missed our check against measurements. Against 6 measured segregation enthalpies on Si(001) and Ge(001), r²SCAN+rVV10 was off by 0.29 eV on average (53% of their mean size), and too low in 4. On the same structures the error was 0.30 eV (53%) in HSE06-D3(BJ), 0.26 eV (47%) in rev-vdW-DF2, 0.28 eV (51%) in RPBE. Of 9 differences over 0.3 eV between those cases, r²SCAN+rVV10 had the right sign in 8, and was off by 0.39 eV (72%) on average. The references are all one laboratory's, from growth that may not have reached equilibrium, and no compound was checked. These checks, and any counts of repeated searches, are from calculations in our DFT code, another code. On our DFT code's structures for 81 cases, VASP's barriers and energies differed from that code's by a mean 0.016 eV in r²SCAN+rVV10 (1.4% of their mean size), by 0.009 eV or less in HSE06-D3(BJ) and RPBE (under 1%), and by 0.031 eV in rev-vdW-DF2 (3%). In the 38 quickest of 64 cases that were repeated whole, r²SCAN+rVV10's values differed by a median 0.013 eV (1%). But three of those searches ended with another path or site, and had values up to fourfold, or 1.5 eV, apart. RPBE has no dispersion term, so can put a state that dispersion binds, as it does a large adsorbed molecule, far too high. The methods' agreement is therefore also counted without it. "], "members": [{"member": "As", "note": "Its own record lists a doubt.", "r²SCAN+rVV10": -1.39, "HSE06-D3(BJ)": -1.37, "rev-vdW-DF2": -1.21, "RPBE": -1.25}, {"member": "C", "r²SCAN+rVV10": -0.69, "HSE06-D3(BJ)": -0.62, "rev-vdW-DF2": -0.52, "RPBE": -0.6}, {"member": "P", "note": "Its own record lists a doubt.", "r²SCAN+rVV10": -1.15, "HSE06-D3(BJ)": -1.17, "rev-vdW-DF2": -0.92, "RPBE": -0.98}], "agreement": {"margin": 0.03, "all methods but RPBE": {"on_each_member's_sign": {"agree": 3, "disagree": 0}, "on_each_pair's_order": {"agree": 3, "disagree": 0}}, "all methods": {"on_each_member's_sign": {"agree": 3, "disagree": 0}, "on_each_pair's_order": {"agree": 3, "disagree": 0}}, "HSE06-D3(BJ) against r²SCAN+rVV10": {"on_each_member's_sign": {"agree": 3, "disagree": 0}, "on_each_pair's_order": {"agree": 3, "disagree": 0}, "mean_difference": 0.0233, "mean_absolute_difference_as_percent_of_the_mean_size": 3.4, "mean_absolute_difference_in_changes_between_members_as_percent_of_their_mean_size": 12.9}, "rev-vdW-DF2 against r²SCAN+rVV10": {"on_each_member's_sign": {"agree": 3, "disagree": 0}, "on_each_pair's_order": {"agree": 3, "disagree": 0}, "mean_difference": 0.193, "mean_absolute_difference_as_percent_of_the_mean_size": 18.0, "mean_absolute_difference_in_changes_between_members_as_percent_of_their_mean_size": 8.6}, "RPBE against r²SCAN+rVV10": {"on_each_member's_sign": {"agree": 3, "disagree": 0}, "on_each_pair's_order": {"agree": 3, "disagree": 0}, "mean_difference": 0.133, "mean_absolute_difference_as_percent_of_the_mean_size": 12.4, "mean_absolute_difference_in_changes_between_members_as_percent_of_their_mean_size": 11.4}}}, {"quantity": "the segregation energy from a deep layer to the lowest site in the second outermost layer of the atoms that it replaces, with any cover left in place, in eV", "methods_and_checks": ["Plane-wave PAW DFT on slabs in VASP 6.6.1, with no zero-point terms. The structures were relaxed with r²SCAN+rVV10, and any other method is a single point on those. This sort of step missed our check against measurements. Against 6 measured segregation enthalpies on Si(001) and Ge(001), r²SCAN+rVV10 was off by 0.29 eV on average (53% of their mean size), and too low in 4. On the same structures the error was 0.30 eV (53%) in HSE06-D3(BJ), 0.26 eV (47%) in rev-vdW-DF2, 0.28 eV (51%) in RPBE. Of 9 differences over 0.3 eV between those cases, r²SCAN+rVV10 had the right sign in 8, and was off by 0.39 eV (72%) on average. The references are all one laboratory's, from growth that may not have reached equilibrium, and no compound was checked. These checks, and any counts of repeated searches, are from calculations in our DFT code, another code. On our DFT code's structures for 81 cases, VASP's barriers and energies differed from that code's by a mean 0.016 eV in r²SCAN+rVV10 (1.4% of their mean size), by 0.009 eV or less in HSE06-D3(BJ) and RPBE (under 1%), and by 0.031 eV in rev-vdW-DF2 (3%). In the 38 quickest of 64 cases that were repeated whole, r²SCAN+rVV10's values differed by a median 0.013 eV (1%). But three of those searches ended with another path or site, and had values up to fourfold, or 1.5 eV, apart. RPBE has no dispersion term, so can put a state that dispersion binds, as it does a large adsorbed molecule, far too high. The methods' agreement is therefore also counted without it. "], "members": [{"member": "As", "note": "Its own record lists a doubt.", "HSE06-D3(BJ)": -0.4, "rev-vdW-DF2": -0.28, "RPBE": -0.31}, {"member": "C", "r²SCAN+rVV10": -0.22, "HSE06-D3(BJ)": -0.11, "rev-vdW-DF2": -0.18, "RPBE": -0.23}, {"member": "P", "note": "Its own record lists a doubt.", "HSE06-D3(BJ)": -0.46, "rev-vdW-DF2": -0.29, "RPBE": -0.32}]}]}